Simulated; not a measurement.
{"formula": "Mg8Pd2Pt", "space_group": "C2/m", "property": "optical response and colour of a metal", "method": {"name": "r²SCAN", "program": "dft", "known_error": "In our tests on 21 metals, its reflectance near 633 nm missed the measured one by 4 percentage points in the median, but by 19 to 28 in copper, TiN and AuAl₂, and in an earlier test by 38 in VN."}, "notes": ["The spectrum is that of independent particles, without local fields or spin–orbit coupling. The free electrons' damping isn't calculated, but taken as 0.1 eV. The transitions between bands are smeared by 0.1 eV, and their lifetimes, which would smooth peaks and dips, are left out.", "A reflectance is a flat surface's at normal incidence, and the colour is that of its mirror reflection in daylight. They and ε are means over polarisations. The film is free-standing and has that mean ε, and the sunlight is AM1.5G. The sphere is far smaller than the wavelength, and a value for a range is a mean over photon energy.", "The lowest plasmon is taken as the first energy at which ε₁ rises through zero with an ε₂ under 2, or under 5 if that zero is sharp. The strongest peak of energy loss can lie far higher. Over 8 eV ε₁ often grazes zero, so the plasmon can be many eV wide, and another zero could have counted. Its energy hasn't been tested against measurement."], "structure": {"cell": {"a": 15.009, "b": 4.516, "c": 6.452, "beta": 111.45}, "sites": [["Mg", "4i", 0.1072, 0, 0.439], ["Mg", "4i", 0.1654, 0, 0.9312], ["Mg", "4i", 0.3164, 0, 0.7431], ["Mg", "4i", 0.476, 0, 0.2276], ["Pd", "4i", 0.3143, 0, 0.3236], ["Pt", "2a", 0, 0, 0]], "relaxed_in": "r²SCAN", "starting_structure": "a calculated one from the Alexandria database"}, "values": {"unscreened_plasma_energy_of_free_electrons_eV": 6.1, "least_unscreened_plasma_energy_over_polarisations_eV": 5.41, "polarisation_of_plasmon_and_onset": "in the direction in which the crystal conducts best", "lowest_plasmon_eV": 12.08, "interband_onset_eV": null, "reflectance_percent": {"450 nm": 68, "550 nm": 71, "633 nm": 74, "650 nm": 76}, "permittivity_at_633_nm": {"ε1": -14, "ε2": 11}, "interband_ε2": {"0.5 eV": 97, "0.75 eV": 57, "1 eV": 37, "1.25 eV": 21, "1.5 eV": 15, "2 eV": 10, "3 eV": 5.8, "5 eV": 2.7}, "plasmonic_quality_−ε1/ε2_at_633_nm": 1.3, "colour_CIELAB": {"L*": 88, "a*": -1, "b*": 3, "C*": 3}, "sunlight_absorbed_by_an_opaque_piece_percent": 22, "daylight_through_a_10_nm_film_percent": 33, "width_of_hyperbolic_range_eV": 0.0, "absorption_of_a_small_sphere_in_water_um2_per_um3": {"400 to 700 nm": 24, "700 to 1350 nm": 2.5}, "mean_interband_ε2_from_800_to_2500_nm": 41}, "ground_state": {"method": "r²SCAN", "program": "dft", "energy_above_hull_meV_per_atom": 34, "magnetic_order": "none"}, "notes_on_the_results": {"notes": ["The free electrons' plasma energy is 6.10 eV (6.4 along b, 6.4 along c and 5.4 perpendicular to the bc plane). The plasmon is given for light polarised in the direction in which the crystal conducts best. With the transitions between bands, the lowest plasmon lies at 12.08 eV, where that polarisation's ε₁ rises through zero and ε₂, with the free electrons' part, is 0.84.", "For light polarised in the direction in which the crystal conducts best, the ε₂ of the transitions between bands is already over 1 at 0.3 eV, the lowest energy that is looked at, so no onset is given. A clear window, in which it stays under 1 just above the plasmon, is looked for only where the plasmon lies under 5 eV.", "At 633 nm, by axis, ε is −18 + 13i at 14° from a, −14 + 8.7i along b and −8.9 + 9.8i at 36° from c. Depending on the polarisation, the reflectance runs from 67 to 77%, a contrast of 11 points by the unrounded values.", "The absorption of a small sphere of it in water has no strong, clear peak between 0.5 and 5 eV, but rises to 189 μm² per μm³ by 5 eV. The sphere's plasmon needs ε₁ near −3.5 and a small ε₂."]}, "run_times": {"this_property": ["r²SCAN single point with independent-particle optics (11 atoms, 320 k-points, 80-point k-mesh for the optics, 144 bands, k·p interpolation between the k-points): 57 s on 16 vCPUs (Intel Xeon)."]}}